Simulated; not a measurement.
{"formula": "Sr2AuZn3", "space_group": "Fmmm", "property": "relaxed structure and formation energy", "method": {"name": "r²SCAN", "program": "dft", "known_error": "On alloys and other crystals with few anions or none in our tests, it missed measured formation enthalpies by 0.05 eV per atom and volumes by 1.5% on average. Its competing phases and elements may have used any of our builds. Put on one zero, their energies agreed within 0.13 meV per atom in nine of ten, but about one magnetic run in fifty ended in another state."}, "notes": ["A learned potential took the relaxation's first steps, and DFT finished it. No distortion of lower symmetry was looked for, except any that an order of spins or orbitals brings, so the crystal may be unstable against one.", "The values with spin–orbit coupling rest on a further run, with no atom moved. All the others leave it out.", "The hull is built from a list of measured and predicted phases of these elements, in the same method. Most of those were relaxed by a learned potential and then loosely by DFT, which in a few left the potential's cell as it was.", "In our tests the cohesive energies of 22 transition metals missed by 0.4 eV per atom on average, and a compound carries its elements' errors in proportion.", "The states at the Fermi level are averaged over about 0.1 eV.", "A label such as Sr1 counts that element's sites, in the structure's order.", "The formation energy is relative to fcc Sr (ferromagnetic in r²SCAN, unlike the real metal; the moments lower that metal by about 8 meV per Sr atom), fcc Au and hcp Zn.", "Our list of phases has no other structure of this formula, so none was compared."], "structure": {"cell": {"a": 8.562, "b": 9.041, "c": 15.531}, "sites": [["Sr", "8f", 0.25, 0.25, 0.25], ["Sr", "8g", 0.243, 0, 0], ["Au", "8i", 0, 0, 0.1667], ["Zn", "8i", 0, 0, 0.3355], ["Zn", "16m", 0, 0.2463, 0.4173]], "relaxed_in": "r²SCAN", "before_relaxation": {"source": "a calculated one from the Alexandria database", "space_group": "Fmmm", "cell": {"a": 8.483, "b": 9.142, "c": 15.887}, "sites": [["Sr", "8f", 0.25, 0.25, 0.25], ["Sr", "8g", 0.2439, 0, 0], ["Au", "8i", 0, 0, 0.1671], ["Zn", "8i", 0, 0, 0.3352], ["Zn", "16m", 0, 0.247, 0.4177]]}}, "values": {"formation_energy_eV_per_atom": -0.428, "energy_above_hull_meV_per_atom": 14, "cohesive_energy_eV_per_atom": 2.33, "band_gap_eV": 0.0, "states_at_fermi_level_per_eV_per_atom": 0.59, "unenhanced_sommerfeld_coefficient_mJ_per_K2_per_mol_of_atoms": 1.4, "density_g_per_cm3": 6.28, "volume_Å3_per_atom": 25.05, "magnetic_order": "none", "formation_energy_with_spin_orbit_eV_per_atom": -0.434, "band_gap_with_spin_orbit_eV": 0.0, "states_at_fermi_level_with_spin_orbit_per_eV_per_atom": 0.59, "dimensions_of_bonding": 3, "is_polar": false, "nearest_neighbours_Å": {"Zn–Zn": 2.56, "Au–Zn": 2.62, "Sr–Au": 3.32, "Sr–Zn": 3.35}, "neighbours": {"Sr1": "8 Zn (4 at 3.37 and 4 at 3.38 Å) and 4 Au at 3.37 Å", "Sr2": "2 Au at 3.32 Å and 10 Zn (4 at 3.35, 2 at 3.37 and 4 at 3.38 Å)", "Au": "3 Zn (1 at 2.62 and 2 at 2.64 Å) and 6 Sr (2 at 3.32 and 4 at 3.37 Å)", "Zn1": "2 Zn at 2.56 Å, 1 Au at 2.62 Å and 6 Sr (2 at 3.37 and 4 at 3.38 Å)", "Zn2": "2 Zn at 2.56 and 2.57 Å, 1 Au at 2.64 Å and 6 Sr (2 at 3.35, 2 at 3.37 and 2 at 3.38 Å)"}, "lowest_mixture_of_other_formulas": [{"formula": "SrAu", "space_group": "P2_1/m", "share_of_atoms": 0.333, "formation_energy_eV_per_atom": -0.822, "structure_is_from": "the Materials Project"}, {"formula": "SrZn5", "space_group": "Pnma", "share_of_atoms": 0.333, "formation_energy_eV_per_atom": -0.26, "structure_is_from": "the Materials Project"}, {"formula": "SrZn2", "space_group": "Imma", "share_of_atoms": 0.333, "formation_energy_eV_per_atom": -0.246, "structure_is_from": "the Materials Project"}], "energy_above_that_mixture_meV_per_atom": 14}, "notes_on_the_results": {"notes": ["The relaxed crystal is itself among the listed phases, one from Alexandria.", "No lower state came from starting with parallel spins."]}, "run_times": {"relaxation_and_ground_state": ["The learned potential PET-MAD, first guess at the structure, which DFT may not use (12 atoms): 13 s on 4 vCPUs (AMD EPYC).", "r²SCAN single point, 4 runs (12 atoms): from 14 s (128 k-points, light settings) to 28 s (128 k-points, spin-polarised, light settings) on 4 vCPUs (AMD EPYC), summing to 88 s.", "r²SCAN single point (12 atoms, 288 k-points): 11 s on 16 vCPUs (AMD EPYC).", "r²SCAN relaxation (12 atoms, 147 k-points, 5 steps): 12 s on 16 vCPUs (AMD EPYC).", "r²SCAN single point with band energies (12 atoms, 189 k-points, bands at 137 k-points): 20 s on 16 vCPUs (AMD EPYC).", "r²SCAN single point with density of states (12 atoms, 75 k-points, 600-point k-mesh for the density of states): 14 s on 16 vCPUs (AMD EPYC).", "r²SCAN+SOC single point with density of states (12 atoms, 75 k-points, 600-point k-mesh for the density of states): 38 s on 16 vCPUs (AMD EPYC).", "Together these used 32 vCPU-minutes."]}}